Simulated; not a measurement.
{"formula": "SrGa2Sn2", "space_group": "I4/mmm", "property": "Bader charges", "method": {"name": "r²SCAN, with Bader's analysis of the density", "program": "our DFT code", "known_error": "In our tests on over 100 crystals, our DFT code's and VASP's mean charges of an element differed by 0.01 e in the median, and by about 0.3 e at most, in perchlorates, where our DFT code's match a calculation with all the electrons."}, "notes": ["A Bader charge is not an oxidation state: in a salt it's usually smaller, and in an alloy it also counts how the atoms share the space.", "Our own script averages the atoms' charges, and gives any maximum of the density on a bond between two like atoms of a non-metal or metalloid to those atoms.", "Electrons between the atoms, as in an electride, count as an atom's unless the density has a maximum there.", "The values leave out spin–orbit coupling.", "The remaining notes are on the crystal's structure and ground state.", "r²SCAN puts grey tin, the reference for Sn, about 0.1 eV per atom too far below white tin, the metal (against the real difference in Mehl et al., arXiv:2010.07168). So a metal's formation energy can be about 0.1 eV too high for each Sn atom, as our fit to measured intermetallics also finds, with a wide scatter. That changes its energy above the hull only where elemental Sn is a competing phase."], "structure": {"cell": {"a": 5.026, "c": 10.267}, "sites": [["Sr", "2a", 0, 0, 0], ["Ga", "4e", 0, 0, 0.3787], ["Sn", "4d", 0, 0.5, 0.25]], "relaxed_in": "r²SCAN", "starting_structure": "a calculated one from the Alexandria database"}, "values": {"mean_charges_e": {"Sr": 1.42, "Ga": -0.26, "Sn": -0.45}, "mean_basin_volumes_Å3": {"Sr": 21.3, "Ga": 22.9, "Sn": 31.3}}, "ground_state": {"method": "r²SCAN", "program": "our DFT code", "energy_above_hull_meV_per_atom": 83, "magnetic_order": "none"}, "run_times": {"this_property": ["Our DFT code, r²SCAN single point with Bader charges (5 atoms, 800 k-points): 21 s on 4 vCPUs (Intel Xeon)."]}}